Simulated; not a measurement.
{"material": "P6₃/mmc Ru(0001) on P-3m1 Ta₂C(0001)", "family": "joints between two conductors", "design": {"substrate": "Ta2C", "film": "Ru", "fit": 1}, "method": "One abrupt interface between two stoichiometric slabs in vacuum, at 0 K, with the film strained to the substrate. Indices are on the axes of each space group's standard setting. Each crystal was relaxed beforehand in r²SCAN+rVV10 in VASP. The learned potential PET-MAD ranked its faces and endings, and with D3 chose the arrangement, and but for magnetic metals and some other magnets set the film's thinning and inner displacements and each slab's far face, which DFT holds as they are. r²SCAN+rVV10 in our DFT code (PAW, 480 eV, dipole correction) relaxed up to 6 Å on each side of the interface, and the same atoms of each slab alone, for up to three pairs of endings. The values are those of the pair with the highest work of separation less the cost of its two cuts, which is the potential's less what the bare slabs gain in DFT.", "check_against_measurements": {"summary": "The works were compared with published values for 30 pairs. The 6 pairs of solid elements, whose values rest on estimated surface energies, were 0.27 J/m² off (root mean square), but the 24 of a metal on a carbide, nitride or boride, mostly measured as liquid drops and then raised by 28% (the median by which the solid metals' calculated surface energies exceed their liquids' measured surface tensions), were 1.3 J/m² too high on average, and their differences hardly beat predicting none (1.15 against 1.26 J/m²). The work functions of 41 faces, nearly all of elements, were 0.31 eV off, and 0.11 eV too low on average. Works between other compounds, and the distance, are unchecked. About a fifth of the library was added after this comparison: most of its magnets, ordered alloys and semimetals, every crystal of over 24 atoms, and those with Pr, Nd or a noble gas.", "properties": {"work of separation": {"bar": "missed, with an error in a change of 1.18 J/m², against a bar of 0.45 and 1.44 for predicting no change", "least_change_taken_as_resolved": "1.45 J/m²"}, "contact potential": {"bar": "missed, with an error in a change of 0.41 eV, against a bar of 0.30 and 0.82 for predicting no change", "least_change_taken_as_resolved": "0.45 eV"}}}, "warnings": ["Nothing tests how far the two crystals would react in time, or whether this interface could be grown. Other faces, endings or oxygen contents can give very different values."], "substrate": {"formula": "Ta2C", "space_group": "P-3m1", "lattice_lengths_A": [3.103, 3.103, 4.935], "face": "(0001)", "cells_in_the_ending": 1, "outer_planes_before_relaxing": "Ta, C at 1.3 Å, Ta at 2.5 Å", "on_the_relaxed_bare_face": "each element's outermost atom lies at a depth of 0.0 Å for Ta and 1.2 Å for C", "bare_work_function_eV": 5.05}, "film": {"formula": "Ru", "space_group": "P6_3/mmc", "lattice_lengths_A": [2.699, 2.699, 4.267], "face": "(0001)", "cells_in_the_ending": 1, "outer_planes_before_relaxing": "Ru, Ru at 2.1 Å", "note": "The lattice lengths are the unstrained crystal's, and the bare levels the strained film's.", "bare_work_function_eV": 5.15}, "fit": "4 cells of Ru(0001) on 3 of Ta₂C(0001), with [2-1-10] along [1-100], in 25.0 Å² and 51 atoms; the film is strained by −0.4% and −0.4% in the plane and +0.4% along its normal", "values": {"work_of_separation_J_per_m2": 6.15, "shortest_distance_across_A": 2.52, "contact_potential_eV": 0.1}, "standard_errors": {}, "definitions": {"work_of_separation_J_per_m2": "The energy to part the interface into two relaxed slabs, with the film still strained.", "shortest_distance_across_A": "The shortest distance between an atom of the substrate and one of the film.", "contact_potential_eV": "The film's work function less the substrate's, on the bare faces that join."}, "search": ["the learned potential PET-MAD, with D3's dispersion, relaxed 32 placings, and has a work of separation of 6.19 J/m² for this one", "Ta₂C ends, before relaxing and in one cell of its face, in Ta, C at 1.3 Å, Ta at 2.5 Å", "Ru ends, before relaxing and in one cell of its face, in Ru, Ru at 2.1 Å"], "other_endings": [], "bonding": "shortest distance across 2.52 Å (Ru–Ta, the film's atom first); contacts within 1.17 times their covalent radii and 0.7 Å of both atoms' shortest: Ru–Ta 48.0 per nm² at 2.52–3.22 Å", "structure": {"cell_A": [[0.0, 5.374, 0.0], [-4.654, -2.687, 0.0], [0.0, 0.0, 38.4]], "symbols": "Ta C Ta Ta C Ta Ta C Ta Ta C Ta Ta C Ta Ta C Ta Ta C Ta Ta C Ta Ta C Ta Ru Ru Ru Ru Ru Ru Ru Ru Ru Ru Ru Ru Ru Ru Ru Ru Ru Ru Ru Ru Ru Ru Ru Ru", "substrate_atoms": 27, "positions_from_the_learned_potential_A": [[-1.55, 0.9, 6.58], [-3.1, 0.0, 7.85], [-3.1, 1.8, 9.1], [-1.55, 0.9, 11.51], [-3.1, -0.0, 12.76], [-3.1, 1.79, 14.02], [-1.55, 0.88, 16.43], [-3.1, -0.0, 17.7], [-3.06, 1.8, 18.94], [-3.1, -1.79, 6.58], [-4.65, -2.68, 7.85], [-4.65, -0.89, 9.1], [-3.1, -1.79, 11.51], [0.0, 0.0, 12.76], [0.0, 1.79, 14.02], [-3.11, -1.79, 16.43], [-4.65, 2.69, 17.7], [-0.03, 1.82, 18.93], [-4.65, 0.9, 6.58], [-1.55, 2.69, 7.85], [-1.55, -0.89, 9.1], [0.0, 3.58, 11.51], [-1.55, 2.69, 12.76], [-1.55, 4.48, 14.02], [-4.64, 0.9, 16.43], [-1.55, 2.69, 17.63], [-1.55, 4.43, 18.93], [-2.32, 4.03, 31.82], [-1.54, 2.69, 29.76], [-2.32, -1.34, 27.6], [-1.55, 2.69, 25.47], [-2.28, -1.31, 23.35], [-1.55, 2.69, 21.21], [-2.32, 1.34, 31.82], [-1.54, 0.0, 29.76], [-2.32, 1.35, 27.6], [-1.55, 0.02, 25.48], [-2.38, 1.37, 23.35], [-1.53, 0.15, 21.23], [-4.65, 2.69, 31.82], [-3.87, 1.35, 29.76], [-4.65, -2.68, 27.6], [-3.89, 1.34, 25.48], [-4.65, -2.68, 23.35], [-4.02, 1.29, 21.23], [-4.65, 0.0, 31.82], [-3.87, -1.34, 29.76], [-4.65, 0.0, 27.6], [-3.86, -1.35, 25.48], [-4.65, -0.05, 23.35], [-3.76, -1.43, 21.23]], "relaxed_positions_A": [[-1.55, 0.9, 6.58], [-3.1, 0.0, 7.85], [-3.1, 1.8, 9.1], [-1.55, 0.9, 11.51], [-3.1, 0.0, 12.76], [-3.1, 1.79, 14.02], [-1.55, 0.89, 16.45], [-3.1, 0.0, 17.71], [-3.05, 1.81, 18.97], [-3.1, -1.79, 6.58], [-4.65, -2.68, 7.85], [-4.65, -0.89, 9.1], [-3.1, -1.79, 11.51], [0.0, 0.0, 12.76], [0.0, 1.79, 14.02], [-3.11, -1.78, 16.45], [-4.65, 2.69, 17.73], [-0.03, 1.82, 18.97], [-4.65, 0.9, 6.58], [-1.55, 2.69, 7.85], [-1.55, -0.89, 9.1], [0.0, 3.58, 11.51], [-1.55, 2.69, 12.76], [-1.55, 4.48, 14.02], [-4.64, 0.9, 16.45], [-1.55, 2.69, 17.64], [-1.56, 4.43, 18.96], [-2.33, 4.04, 31.85], [-1.55, 2.69, 29.79], [-2.33, -1.34, 27.63], [-1.56, 2.69, 25.49], [-2.3, -1.32, 23.39], [-1.55, 2.68, 21.26], [-2.33, 1.35, 31.85], [-1.55, 0.01, 29.79], [-2.33, 1.35, 27.63], [-1.56, 0.01, 25.5], [-2.36, 1.36, 23.39], [-1.53, 0.13, 21.25], [-4.65, 2.69, 31.85], [-3.88, 1.35, 29.79], [-4.65, -2.68, 27.63], [-3.89, 1.34, 25.5], [-4.65, -2.68, 23.37], [-4.01, 1.3, 21.25], [-4.65, 0.01, 31.85], [-3.88, -1.34, 29.79], [-4.65, 0.01, 27.63], [-3.87, -1.35, 25.5], [-4.65, -0.03, 23.39], [-3.77, -1.44, 21.25]], "largest_force_eV_per_A": 0.053}, "run_times": ["structure search with the learned potential PET-MAD and D3 (51 atoms): 96 s on 16 vCPUs (AMD EPYC).", "r²SCAN+rVV10 relaxation of a slab in our DFT code, 3 runs (24 to 51 atoms): 42 to 96 s each on 16 vCPUs (AMD EPYC, Intel Xeon).", "r²SCAN+rVV10 single point of a slab in our DFT code, 3 runs (24 to 51 atoms): 25 to 101 s each on 16 vCPUs (AMD EPYC)."]}